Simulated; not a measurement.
{"formula": "Mg2Al4Si5O18", "space_group": "Cccm", "property": "point defect", "of": {"defect": "B on Si's site", "site": ["Si", "4a", 0, 0, 0.25]}, "method": {"name": "r²SCAN supercell at one k-point, searched from several starting structures in PBEsol, corrected for its size, and set against HSE06's band edges", "program": "VASP 6.6.1, with our DFT code for the band edges and the permittivity, and pydefect 0.10.1 for the correction", "known_error": "Twenty-four acceptors' levels were 0.26 eV from measured ones on average, and mostly too deep, and localised holes were up to 0.8 eV too deep; formation energies were 0.5 eV off for Schottky and Frenkel pairs, nearly all in halides, and a like calculation of neutral oxygen vacancies was 0.8 eV off."}, "notes": ["Charges from +1 to −1 were calculated, in a supercell of 116 atoms whose images lie 9.7 Å apart. There, at one mean-value k-point, away from Γ, VASP relaxed nine defect structures with PBEsol, and then, with r²SCAN, the best at each charge that the defect held. A relaxation stops, often at its first step in the second functional, once it is predicted to gain under 4 meV more in the first or 8 meV in the second, and that gain is counted. One that runs out of steps may have up to 50 meV left. The size correction (after Kumagai and Oba) uses a static permittivity of 4.4 to 5.0 by axis. Of three sites it is on the one that is lowest at a charge of −1, by 0.28 and 0.31 eV in PBEsol. Its other charges were started only there, and on another site its levels may differ.", "The remaining notes are on the crystal's structure and ground state.", "The gap in r²SCAN is typically 20 to 30% too narrow, by our tests."], "caution": "Some of these results are doubtful; see the notes after them.", "values": {"host_band_gap_eV": 6.72, "stable_charges": [0, -1], "further_charges_may_be_stable": true, "transition_levels": [{"charges": "0/-1", "above_valence_band_eV": 2.82, "below_conduction_band_eV": 3.91, "kind": "hole localised at the defect"}], "formation_energy_with_fermi_level_at_valence_band_top_eV": {"0": 1.76, "-1": 4.58}, "formation_energy_with_fermi_level_in_mid_gap_eV": 1.22, "growth_for_these_energies": {"favours_the_defect": "most", "chemical_potentials_from_elements_at_0_K_eV": {"B": -5.17, "Si": -6.86}, "in_equilibrium_with": ["O₂ gas at 1000 K and 1 bar", "solid SiO₂ from the Materials Project", "solid MgSiO₃ from the Materials Project", "solid MgAl₃SiO₆(BO₃) from the Materials Project"]}, "unpaired_electrons": {"0": 1, "-1": 0}, "capture_of_a_carrier": {"charge_before": 0, "captures": "electron", "zero_phonon_line_eV": 3.91, "relaxation_energy_eV": 1.48, "mean_phonon_energy_meV": 92, "huang_rhys_factor": 16.1, "classical_barrier_to_nonradiative_capture_eV": 0.99, "emission_peak_if_radiative_eV": 2.43, "emission_width_at_300_K_eV": 0.89}}, "structure": {"cell": {"a": 9.721, "b": 17.09, "c": 9.37}, "sites": [["Mg", "8h", 0, 0.1624, 0.25], ["Al", "8k", 0.25, 0.25, 0.25], ["Al", "8l", 0.1916, 0.0508, 0], ["Si", "4a", 0, 0, 0.25], ["Si", "8l", 0.0781, 0.3071, 0], ["Si", "8l", 0.2381, 0.6355, 0], ["O", "8l", 0.0797, 0.6648, 0], ["O", "8l", 0.1851, 0.3774, 0], ["O", "8l", 0.2499, 0.5435, 0], ["O", "16m", 0.0836, 0.0625, 0.1511], ["O", "16m", 0.1028, 0.2524, 0.1413], ["O", "16m", 0.189, 0.1737, 0.3584]], "relaxed_in": "r²SCAN", "starting_structure": "a calculated one from the Materials Project"}, "ground_state": {"method": "r²SCAN", "program": "our DFT code", "energy_above_hull_meV_per_atom": 0, "magnetic_order": "none"}, "notes_on_the_results": {"notes": ["Aligned by the mean electrostatic potential, HSE06's valence-band top lies 0.87 eV below r²SCAN's, and its conduction-band bottom 0.23 eV above r²SCAN's, whose gap is 5.63 eV with the supercell's settings. Unless it is said below, a deep level stays put while those edges move, so its depth changes by that edge's shift.", "At the level (0/−1) the hole is localised on a pair of O that were 2.45 Å apart. Its energy is taken from the orbital that it empties, in the distorted cell with that orbital filled, since r²SCAN would spread it out, and moves with the valence-band top from r²SCAN to HSE06. It isn't known whether the defect can turn positive, since no starting structure put a second hole into the first one's distortion.", "At a charge of −1, it has 4 O at 1.49 Å, where Si had 4 O at 1.63 Å. At a charge of 0 the defect has the localised hole. It is shared by two O, which close from 2.45 to 2.23 Å and hold 47% and 46% of its orbital.", "At a charge of 0 the defect can capture an electron from the conduction-band bottom, which frees 3.91 eV. The atoms then move, by 1.7 amu^½ Å in mass-weighted distance, and give 1.48 eV to phonons, so the emission peaks at 2.43 eV. Of that relaxation, 0.27 eV is the correction for the cell's size, mostly for the ions' polarisation beyond it. The motion and its forces are only those within the cell. By the forces that set off that motion, the phonons' mean energy is 92 meV, and so the Huang–Rhys factor is 16. That makes the band 0.87 eV wide at half its height in the cold, and 0.89 eV at 300 K. The two states' parabolas cross 0.99 eV up, which is the classical barrier to capture without light. Any error in HSE06's gap passes into these energies. Stiff modes rule the phonons' mean energy, so the Huang–Rhys factor is a lower bound. In our tests in GaN, this method's emission peaks were 0.15 to 0.9 eV too low.", "These further numbers aren't settled. A state at a charge of +1 isn't counted, since this method can't put a further, loosely held hole on the same footing as the trapped first one. If it is counted, then by r²SCAN's own states, at +1, 0 and −1, without the trapped one, (+1/0) lies 0.56 eV above the valence-band top.", "By this method a hole also traps itself in the perfect crystal, by 0.89 eV, so no more than the rest of its depth binds it to the defect.", "O₂ is taken as no richer than at 1000 K and 1 bar, and all else is at 0 K. With the Fermi level less than 2.14 eV below the conduction-band bottom its energy is below zero, so it would form until it had pushed the Fermi level back.", "Only the nearest neighbours are listed, so longer bonds may be left out. HSE06 often makes so wide a gap too narrow, by a few tenths of an eV or, in the widest, by over 2 eV, so levels may lie further from one edge or both than is given, and one just inside the true gap may be missed. The edges' error also passes into the formation energies of charged states, and of those with a shallow or localised carrier.", "The remaining notes are on the crystal's structure and ground state.", "Learned potentials relaxed some other structures of this formula and put them higher, and DFT didn't calculate them, so one may still be lower."]}, "run_times": {"this_property": ["Our DFT code, r²SCAN single point (58 atoms, 16 k-points): 33 s on 4 vCPUs (AMD EPYC).", "Our DFT code, HSE06 single point with band energies (58 atoms, 8 k-points, bands at 1 k-point): 2.2 min on 32 vCPUs (AMD EPYC).", "Our DFT code, r²SCAN single point with band energies (58 atoms, 3×3×3 k-mesh, bands at 4 k-points): 15 s on 16 vCPUs (AMD EPYC).", "Our DFT code, r²SCAN DFPT Γ-point phonons, permittivity and Born charges with their ground state (58 atoms, 16 k-points, further k-points of its own for the field's response): 4.8 min on 16 vCPUs (AMD EPYC).", "pydefect, finite-size charge corrections, 14 runs: 3 to 5 s each on 4 vCPUs (AMD EPYC), summing to 51 s.", "Its runs, timed or not, include those on the perfect crystal, and any on an element, but not those behind its hull of competing phases."]}}